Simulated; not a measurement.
{"formula": "Ca3Ni3Si2", "space_group": "Pnma", "property": "optical response and colour of a metal", "method": {"name": "r²SCAN", "program": "dft", "known_error": "In our tests on 21 metals, its reflectance near 633 nm missed the measured one by 4 percentage points in the median, but by 19 to 28 in copper, TiN and AuAl₂, and in an earlier test by 38 in VN."}, "notes": ["The spectrum is that of independent particles, without local fields or spin–orbit coupling. The free electrons' damping isn't calculated, but taken as 0.1 eV. The transitions between bands are smeared by 0.1 eV, and their lifetimes, which would smooth peaks and dips, are left out.", "A reflectance is a flat surface's at normal incidence, and the colour is that of its mirror reflection in daylight. They and ε are means over polarisations. The film is free-standing and has that mean ε, and the sunlight is AM1.5G. The sphere is far smaller than the wavelength, and a value for a range is a mean over photon energy.", "The lowest plasmon is taken as the first energy at which ε₁ rises through zero with an ε₂ under 2, or under 5 if that zero is sharp. The strongest peak of energy loss can lie far higher. Over 8 eV ε₁ often grazes zero, so the plasmon can be many eV wide, and another zero could have counted. Its energy hasn't been tested against measurement."], "structure": {"cell": {"a": 9.207, "b": 3.921, "c": 18.062}, "sites": [["Ca", "4c", 0.1078, 0.25, 0.0703], ["Ca", "4c", 0.1241, 0.25, 0.6833], ["Ca", "4c", 0.1437, 0.25, 0.4312], ["Ni", "4c", 0.3057, 0.25, 0.8076], ["Ni", "4c", 0.3747, 0.25, 0.3142], ["Ni", "4c", 0.4437, 0.25, 0.6926], ["Si", "4c", 0.1251, 0.25, 0.2502], ["Si", "4c", 0.1246, 0.25, 0.8909]], "relaxed_in": "r²SCAN", "starting_structure": "a measured one from the Crystallography Open Database"}, "values": {"unscreened_plasma_energy_of_free_electrons_eV": 2.36, "least_unscreened_plasma_energy_over_polarisations_eV": 1.2, "polarisation_of_plasmon_and_onset": "along b", "lowest_plasmon_eV": 13.37, "interband_onset_eV": null, "reflectance_percent": {"450 nm": 42, "550 nm": 53, "633 nm": 59, "650 nm": 59}, "permittivity_at_633_nm": {"ε1": -6.3, "ε2": 12}, "interband_ε2": {"0.5 eV": 60, "0.75 eV": 54, "1 eV": 29, "1.25 eV": 23, "1.5 eV": 19, "2 eV": 11, "3 eV": 6.7, "5 eV": 4.4}, "plasmonic_quality_−ε1/ε2_at_633_nm": 0.54, "colour_CIELAB": {"L*": 78, "a*": 3, "b*": 11, "C*": 12}, "sunlight_absorbed_by_an_opaque_piece_percent": 42, "daylight_through_a_10_nm_film_percent": 43, "width_of_hyperbolic_range_eV": 0.0, "absorption_of_a_small_sphere_in_water_um2_per_um3": {"400 to 700 nm": 31, "700 to 1350 nm": 6.3}, "mean_interband_ε2_from_800_to_2500_nm": 36}, "ground_state": {"method": "r²SCAN", "program": "dft", "energy_above_hull_meV_per_atom": 0, "magnetic_order": "none"}, "notes_on_the_results": {"notes": ["The free electrons' plasma energy is 2.36 eV (2.0 along a, 3.3 along b and 1.2 along c). The plasmon is given for light polarised along b, where the crystal conducts best. That polarisation's ε₁ first rises through zero at 4.22 eV, but with an ε₂ of 3.0 that is too damped to count as a plasmon. With such a loss a zero counts only if its width is under a fifth of its energy, and this one's width is 1.68 eV. The lowest zero that is sharp, or has little loss, is the plasmon at 13.37 eV.", "For light polarised along b, the ε₂ of the transitions between bands is already over 1 at 0.3 eV, the lowest energy that is looked at, so no onset is given. A clear window, in which it stays under 1 just above the plasmon, is looked for only where the plasmon lies under 5 eV.", "At 633 nm, by axis, ε is −6.9 + 11i along a, −8.3 + 11i along b and −3.5 + 13i along c. Depending on the polarisation, it reflects 60% along a, 64% along b and 53% along c, a contrast of 11 points.", "The absorption of a small sphere of it in water has no strong, clear peak between 0.5 and 5 eV, but rises to 66 μm² per μm³ by 5 eV. The sphere's plasmon needs ε₁ near −3.5 and a small ε₂.", "From 5.76 eV to 7.19 eV, ε₁ is negative for one polarisation and positive for another, and that is the widest of several such stretches. But to count as hyperbolic it has to be larger in size than ε₂ in both, and no such range is 0.05 eV wide. Within that stretch it comes nearest at 6.04 eV, where ε is 0.53 + 4.1i along a, −0.46 + 4.2i along b and 0.32 + 3.9i along c."]}, "run_times": {"this_property": ["r²SCAN single point with independent-particle optics (32 atoms, 96 k-points, 306 empty bands): 87 min on 16 vCPUs (AMD EPYC)."]}}